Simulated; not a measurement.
{"formula": "RbY3F10", "space_group": "Fm-3m", "property": "orbital make-up of the electronic states", "method": {"name": "r²SCAN, with Löwdin's projections of the states", "program": "our DFT code", "known_error": "In our tests on 61 crystals, our DFT code and VASP agreed within 0.05 eV on a centre and 1 point on a share nine times in ten, but another choice of orbitals often changes a share by 10 to 60% of itself, and typically moves a centre by 0.1 eV, or by 0.3 for an early metal's d and 0.7 for a metal's p."}, "notes": ["Our DFT code projects the states on free atoms' orbitals, made orthogonal by Löwdin's method, and our own script averages over energy, so counts and shares are approximate.", "A shell's centre is the mean energy of the middle 80% of its filled states, over all its element's atoms, and its marks are the means around their 10% and 90% points. Its count includes its share of the bonds, so a formally empty shell has one too.", "What a shell has below the lowest energy that is counted, as in the 2s bands of N, O and F, is left out, so its count can be short.", "Energies are from the valence-band top, and states are counted down to −12 eV, or −17 for Rb 4p. A shell may have gaps between its marks, so its centre is a mean and needn't be a level. Weight in a distant band can pull a mark far out, and the centre too.", "The shares of the highest filled and the lowest empty state are means over any states that are degenerate with them. Those within 0.3 eV can differ, since a flatter band nearby can outweigh that state.", "The rest of the states lies in shells that aren't named, such as most elements' outer s, or in no orbital, as between the atoms. At the lowest empty state it is so large that the named shells are a poor description. Most metals' empty p shells aren't projected on, so their neighbours' counts and shares take in part of that weight.", "The d shell of Y is wide enough to take in part of the neighbours' states, so its weight in the filled states can be too high.", "These states are calculated without spin–orbit coupling, which would split Rb 4p.", "The remaining notes are on the crystal's structure and ground state.", "The gap of a halide in r²SCAN is typically 25 to 35% too narrow, by our tests."], "values": {"filled_shells": {"Rb 4p": {"electrons_per_atom": 6.0, "centre_eV": -6.26, "lower_mark_eV": -6.3, "upper_mark_eV": -5.7}, "Y 4d": {"electrons_per_atom": 0.9, "centre_eV": -2.16, "lower_mark_eV": -3.0, "upper_mark_eV": -1.1}, "F 2p": {"electrons_per_atom": 5.6, "centre_eV": -1.34, "lower_mark_eV": -2.7, "upper_mark_eV": -0.2}}, "shares_within_0.3_eV_of_the_valence_band_top_percent": {"F 2p": 98, "Y 4d": 1, "the rest": 1}, "shares_within_0.3_eV_of_the_conduction_band_bottom_percent": {"Y 4d": 65, "F 2p": 13, "the rest": 22}, "shares_of_the_highest_filled_state_percent": {"F 2p": 100}, "shares_of_the_lowest_empty_state_percent": {"Y 4d": 44, "F 2p": 11, "the rest": 44}}, "structure": {"cell": {"a": 11.589}, "sites": [["Rb", "8c", 0.25, 0.25, 0.25], ["Y", "24e", 0.2599, 0, 0], ["F", "32f", 0.3893, 0.3893, 0.3893], ["F", "48h", 0, 0.1655, 0.1655]], "relaxed_in": "r²SCAN", "starting_structure": "a calculated one from the Materials Cloud three-dimensional crystals database, as copied in the data set Massive Atomic Diversity"}, "ground_state": {"method": "r²SCAN", "program": "our DFT code", "energy_above_hull_meV_per_atom": 0, "magnetic_order": "none"}, "notes_on_the_results": {"notes": ["The highest energy at which Rb 4p holds most of the states is −6.19 eV, and the next band begins 2.95 eV above that."]}, "run_times": {"this_property": ["Our DFT code, r²SCAN single point with density of states (28 atoms, 4×4×4 k-mesh, 9×9×9 k-mesh for the density of states): 20 s on 16 vCPUs (AMD EPYC)."]}}